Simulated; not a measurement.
{"formula": "K2FeNp3O12", "space_group": "C2/m", "property": "relaxed structure and formation energy", "method": {"name": "r²SCAN", "program": "dft", "known_error": "On compounds of Pa to Cm in our tests, with or without rVV10, it missed over 50 measured formation enthalpies by 0.07 to 0.08 eV per atom and 147 volumes by 2.2% on average."}, "notes": ["The values with spin–orbit coupling rest on a further run, with no atom moved and the spins started along c. All the others leave it out. With Pa to Cm we haven't tested the coupling's effect on the formation energy against measurement, and it can differ much between functionals and between programs.", "The hull is built from a list of measured and predicted phases of these elements, in the same method. Most of those were relaxed by a learned potential and then loosely by DFT, which in a few left the potential's cell as it was.", "In our tests the cohesive energies of 22 transition metals missed by 0.4 eV per atom on average, and a compound carries its elements' errors in proportion.", "In our tests the cohesive energies of Th to Cm missed by up to 1 eV per atom.", "A label such as Np1 counts that element's sites, in the structure's order.", "Our list of phases has no other structure of this formula, so none was compared.", "A partly filled 5f shell has several states in r²SCAN, and a calculation can end in one that is up to 0.1 eV per atom above the lowest, with another gap and another ranking of the magnetic orders. An order of the 5f electrons can distort a crystal far more here than it really does: in our tests it strained a cubic one by 3.5%.", "The moments on neptunium are the spins alone, without the orbital moment, which opposes the spin and is usually as large or larger. The real moments on neptunium, and their order, may be quite different, or they may vanish.", "Neptunium has no stable isotope, so this crystal is radioactive.", "With spin–orbit coupling a gap in r²SCAN is usually too narrow, so it needn't be nearer the real one than the gap without.", "r²SCAN can choose the wrong magnetic order, or give one to a crystal that really has none."], "values": {"formation_energy_eV_per_atom": -2.582, "energy_above_hull_meV_per_atom": 84, "cohesive_energy_eV_per_atom": 5.56, "band_gap_eV": 0.67, "gap_is_direct": true, "least_direct_gap_eV": 0.67, "density_g_per_cm3": 5.59, "volume_Å3_per_atom": 17.11, "magnetic_order": "ferromagnetic", "kind_of_order_is_decided_in_this_method": true, "net_moment_μB_per_formula_unit": 7.0, "formation_energy_with_spin_orbit_eV_per_atom": -2.635, "band_gap_with_spin_orbit_eV": 0.46, "dimensions_of_bonding": 3, "is_polar": false, "nearest_neighbours_Å": {"Np–O": 1.91, "Fe–O": 1.97, "K–O": 3.0}, "neighbours": {"K": "11 O at 3.00 to 3.73 Å [4 more O at 3.84 to 3.93 Å]", "Fe": "6 O (4 at 1.97 and 2 at 2.00 Å) [FeO₆ octahedron]", "Np1": "6 O (2 at 1.91 and 4 at 2.06 Å) [NpO₆ octahedron]", "Np2": "6 O (2 at 1.92, 2 at 2.11 and 2 at 2.16 Å) [NpO₆ octahedron, uneven bonds]", "O1": "1 Np at 1.91 Å and 1 Fe at 2.00 Å", "O2": "2 Np at 2.11 Å (134° apart) and 2 K at 3.00 and 3.27 Å", "O3": "1 Np at 1.92 Å, 1 Fe at 1.97 Å and 1 K at 3.16 Å", "O4": "2 Np at 2.06 and 2.16 Å (137° apart) and 2 K at 3.50 and 3.57 Å"}, "shortest_distances_of_other_pairs_Å": {"Fe–Np": 3.67, "Np–Np": 3.88}, "lowest_mixture_of_other_formulas": [{"formula": "K2Np2O7", "space_group": "Imma", "share_of_atoms": 0.611, "formation_energy_eV_per_atom": -2.895, "structure_is_from": "Alexandria"}, {"formula": "NpO3", "space_group": "I4/mcm", "share_of_atoms": 0.222, "formation_energy_eV_per_atom": -2.971, "structure_is_by_analogy": true}, {"formula": "FeO2", "space_group": "P4_2/mnm", "share_of_atoms": 0.167, "formation_energy_eV_per_atom": -1.422, "structure_is_from": "our own calculations"}], "energy_above_that_mixture_meV_per_atom": 84}, "structure": {"cell": {"a": 12.464, "b": 7.766, "c": 7.414, "beta": 120.89}, "sites": [["K", "4i", 0.3915, 0, 0.6845], ["Fe", "2a", 0, 0, 0], ["Np", "2c", 0, 0, 0.5], ["Np", "4e", 0.25, 0.25, 0], ["O", "4i", 0.0575, 0, 0.3059], ["O", "4i", 0.3277, 0, 0.0607], ["O", "8j", 0.1232, 0.1839, 0.0609], ["O", "8j", 0.1273, 0.1896, 0.6724]], "relaxed_in": "r²SCAN", "before_relaxation": {"source": "a calculated one from the Alexandria database", "space_group": "R-3m", "cell": {"a": 7.851, "c": 17.753}, "sites": [["K", "6c", 0, 0, 0.3714], ["Fe", "3a", 0, 0, 0], ["Np", "9d", 0.5, 0, 0.5], ["O", "18h", 0.1235, 0.8765, 0.9373], ["O", "18h", 0.1293, 0.8707, 0.1939]]}}, "notes_on_the_results": {"notes": ["DFT reaches this structure both by itself and after a learned potential has taken the relaxation's first steps. No distortion of lower symmetry was looked for, except any that an order of spins or orbitals brings, so the crystal may be unstable against one.", "The crystal's relaxation began in space group R-3m with 18 atoms in the primitive cell, and didn't keep that symmetry.", "Through its 6 O, Fe shares corners with 6 Np. Through its 6 O, each Np shares corners with 2 Fe and 4 Np (Np–O–Np 134 to 137°). That count leaves out K.", "The formation energy is relative to bcc K, ferromagnetic bcc Fe, α-Np and O₂ molecules.", "The starting structure's symmetry leaves electrons in a partly filled degenerate level, so strains that split it were tried too, and led to this state.", "The band gap is direct, at the zone-boundary point k = (1, 0, 0). Both edges of the gap belong to the majority spin. r²SCAN puts the filled 5f levels of neptunium too high and the empty ones too low, so the real gap may be much wider than r²SCAN's, as it was by 1.5 to 2 eV in our tests of three dioxides. Here k is in the reciprocal axes of the conventional cell.", "Spin–orbit coupling changes the gap by at most a third, and on average narrows the direct gaps by under a third of the least one, so the bands are taken not to be inverted by it."]}, "run_times": {"relaxation_and_ground_state": ["The learned potential PET-OMat, first guess at the structure, which DFT may not use (18 atoms): 12 s on 4 vCPUs (AMD EPYC).", "r²SCAN single point, 6 runs (18 atoms): from 26 s (4×4×4 k-mesh, light settings) to 59 s (4×4×4 k-mesh, spin-polarised, light settings) on 4 vCPUs (Intel Xeon), summing to 4.7 min.", "r²SCAN single point, 28 runs (spin-polarised): from 12 s (18 atoms, 48 k-points, light settings) to 11 min (72 atoms, 16 k-points, light settings) on 16 vCPUs, summing to 41 min.", "r²SCAN relaxation, 4 runs (18 atoms, spin-polarised): from 67 s (5×5×5 k-mesh, 9 steps) to 2.3 min (5×5×5 k-mesh, 6 steps) on 16 vCPUs, summing to 6.9 min.", "r²SCAN single point with band energies, 3 runs (18 atoms, spin-polarised): from 19 s (48 k-points, bands at 18 k-points) to 47 s (5×5×5 k-mesh, bands at 35 k-points) on 16 vCPUs (AMD EPYC), summing to 1.9 min.", "r²SCAN+SOC single point with band energies, 2 runs (18 atoms, 48 k-points): 2.1 min (bands at 18 k-points) and 11 min (with a search for the band edges over many further k-points) on 16 vCPUs (AMD EPYC).", "Together these used 17 vCPU-hours."]}}